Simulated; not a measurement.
{"reaction": "W(OiPr)6 → W(OiPr)5 + OiPr", "what": "Loss of OiPr from hexaisopropoxotungsten as a radical, in the gas", "ligands": {"OiPr": "isopropoxo"}, "about": "Each species is calculated as one uncharged molecule in vacuum, in its lowest form found, whatever its form in a real solid, liquid or vapour. Molecules are chosen to fill series, and some have never been made.", "series": ["Loss of X from WX6 as a radical, in the gas", "Loss of OiPr from W(OiPr)Z5 as a radical, in the gas", "Loss of OiPr from W(OiPr)ₙCl₆₋ₙ as a radical, in the gas"], "method": {"program": "The DFT code, in Gaussian basis sets, with all electrons and scalar relativity (X2C).", "structures": "Shapes, conformers and spins were searched with the learned potential OrbMol-v2. The lowest few of each spin were then relaxed in PBE0-D3(BJ), which also gave the harmonic vibrations. That used x2c-TZVPPall on C and H, and the energies' basis on other atoms.", "energies": "Single points on those structures, each with a search for lower electronic states, in x2c-TZVPPall (quadruple zeta from K on) with added diffuse functions, and with no counterpoise correction. Open shells are unrestricted, and so is a singlet where that lowers it. Each species has the spin that is lowest in ωB97M-V, which is the main method. ωB97M(2) is a double hybrid. Its second-order term can fail badly for a partly filled d shell, above all in the first row.", "thermal_terms": "An ideal gas at 1 bar, of rigid rotors with PBE0-D3(BJ)'s unscaled harmonic vibrations. The entropy of modes under about 100 cm⁻¹ is damped by Grimme's formula. Only one conformer counts, so entropies and free energies of floppy molecules are rough. All the methods share these terms, and the spin–orbit shift.", "charges_and_bond_orders": "Intrinsic charges and spin populations come from the DFT code's own form of intrinsic atomic orbitals, and bond orders are Wiberg–Mayer indices in similar orbitals.", "spin_orbit_coupling": "Its shift is that of self-consistent two-component PBE0, in a triple-zeta basis with spin–orbit core potentials on heavy atoms. A light degenerate radical has its first-order lowering instead, and a free F, Cl or Br atom has its hydride's shift plus that lowering (an atom's from the DFT code's built-in PBE atom)."}, "check_against_measurements": "This reaction counts as unchecked, as the check had too few cases like it. On 30 measured transition metals' bond enthalpies (nearly all to F, Cl or methyl, and none of them to Zr or Hf), ωB97M-V is off by a mean of 18 kJ/mol (4.8%), and passes the marks that were set beforehand.", "check_of_the_search": "Of 139 random reactions that were searched again, with 2.5 times the effort and other random starts, 0 of 263 species and 2 of 32 saddles came out over 4 kJ/mol lower. The largest fall in a barrier was 41 kJ/mol (13%). The reaction enthalpies moved by a mean of 0.1 kJ/mol (0.04%). That leaves out 1 whose repeat hadn't ended.", "products_less_reactants": {"enthalpy_at_298_K_kJ_per_mol": {"ωB97M-V": 315.2, "PBE0-D3(BJ)": 308.8, "r²SCAN-D4": 336.6, "ωB97M(2)": 335.9}, "agreement": "The 4 values agree on its sign. They span 28 kJ/mol, or 9% of ωB97M-V's.", "its_parts_kJ_per_mol": {"ωB97M-V electronic energy": 328.8, "spin–orbit shift": -2.9, "PBE0-D3(BJ) zero-point energy": -12.6, "heating to 298 K": 2.0}, "PBE0-D3(BJ)_entropy_at_298_K_J_per_mol_K": 236, "ωB97M-V_Gibbs_energy_at_1_bar_kJ_per_mol": {"298 K": 245, "500 K": 196, "700 K": 148}, "D3(BJ)_dispersion's_part_of_PBE0's_value_kJ_per_mol": 32.6}, "the_broken_bond_in_PBE0-D3(BJ)": {"ligand": "OiPr", "distances_Å": {"W–O": 1.917}, "bond_order": 0.81, "relaxed_force_constant_N_per_m": 297, "ligand's_intrinsic_charge_e": -0.37, "ligand's_Bader_charge_e": -0.56, "electronic_energy_to_part_the_unrelaxed_fragments_kJ_per_mol": 430, "their_relaxation_afterwards_kJ_per_mol": {"the rest": -103, "the ligand": -5}}, "ceilings_on_the_rate": {"method": "A rough ceiling, as no path was searched: the equilibrium constant, times the rate at which the two products would rejoin if every collision of hard spheres 5 Å across did so, and at most kT/h. A barrier to rejoining, a change of spin or the need to line up makes the real rate lower, perhaps by powers of ten. It's the forward rate alone, in the high-pressure limit, so a small molecule at a reactor's pressure can be far slower, and a surface far faster. The rates aren't checked against measurements, and an error of 10 kJ/mol changes one 8-fold at 300 °C. The methods share their entropies, whose error can be tenfold too, and isn't in the spread.", "200 °C": {"log10_of_the_rate_per_s": {"ωB97M-V": -12.6, "PBE0-D3(BJ)": -11.9, "r²SCAN-D4": -15.0, "ωB97M(2)": -14.9}, "spread_across_methods_in_powers_of_ten": 3.1, "in_ωB97M-V": {"set_by": "the products' parting", "ΔH_kJ_per_mol": 314, "log10_of_the_prefactor_of_exp(−ΔH/RT)_per_s": 22.0}}, "300 °C": {"log10_of_the_rate_per_s": {"ωB97M-V": -6.6, "PBE0-D3(BJ)": -6.0, "r²SCAN-D4": -8.5, "ωB97M(2)": -8.5}, "spread_across_methods_in_powers_of_ten": 2.5, "in_ωB97M-V": {"set_by": "the products' parting", "ΔH_kJ_per_mol": 312, "log10_of_the_prefactor_of_exp(−ΔH/RT)_per_s": 21.9}}, "400 °C": {"log10_of_the_rate_per_s": {"ωB97M-V": -2.3, "PBE0-D3(BJ)": -1.8, "r²SCAN-D4": -4.0, "ωB97M(2)": -3.9}, "spread_across_methods_in_powers_of_ten": 2.2, "in_ωB97M-V": {"set_by": "the products' parting", "ΔH_kJ_per_mol": 311, "log10_of_the_prefactor_of_exp(−ΔH/RT)_per_s": 21.8}}}, "species": [{"species": "W(OiPr)6", "name": "hexaisopropoxotungsten", "formula": "C18H42O6W", "spin": "singlet", "starts_relaxed": {"by the learned potential": 88, "by DFT, until clearly higher": 2}, "in_PBE0-D3(BJ)": {"bonds_to_the_centre": [{"ligand": "OiPr", "count": 3, "distances_Å": {"W–O": 1.917}, "bond_order": 0.81, "relaxed_force_constant_N_per_m": 297, "ligand's_intrinsic_charge_e": -0.37}, {"ligand": "OiPr", "count": 3, "distances_Å": {"W–O": 1.878}, "bond_order": 0.91, "relaxed_force_constant_N_per_m": 358, "ligand's_intrinsic_charge_e": -0.3}], "angles_degrees": {"O–W–O": [83, 88, 92, 97, 169]}, "centre's_charge_e": {"intrinsic": 2.01, "Bader": 3.23}, "dipole_moment_D": 1.41, "highest_filled_level_eV": -7.34, "orbital_gap_eV": 6.05, "zero_point_energy_kJ_per_mol": 1550.6, "entropy_at_298_K_J_per_mol_K": 863, "strongest_harmonic_infrared_bands_[cm⁻¹,km/mol]": [[605, 560], [1021, 782], [1032, 335], [1155, 496], [1193, 452]], "atoms_Å": "W 0.000 0.000 0.000; C 0.200 -1.690 -3.321; C 0.942 -2.086 -2.060; C 1.152 -3.584 -1.968; O 0.220 -1.660 -0.931; H 0.092 -0.607 -3.375; H 0.739 -2.030 -4.208; H -0.795 -2.141 -3.326; H 1.920 -1.587 -2.064; H 1.739 -3.946 -2.814; H 1.675 -3.845 -1.047; H 0.188 -4.098 -1.971; C 3.016 2.161 -0.403; C 2.632 0.975 -1.266; C 3.061 1.157 -2.708; O 1.239 0.791 -1.230; H 2.724 1.987 0.632; H 2.515 3.062 -0.762; H 4.095 2.328 -0.437; H 3.118 0.079 -0.859; H 4.145 1.270 -2.779; H 2.762 0.299 -3.312; H 2.592 2.049 -3.128; C -2.401 -2.656 2.200; C -2.043 -2.161 0.814; C -3.261 -1.917 -0.054; O -1.310 -0.969 0.934; H -3.040 -1.930 2.707; H -1.503 -2.803 2.800; H -2.936 -3.606 2.139; H -1.394 -2.891 0.314; H -3.825 -2.842 -0.184; H -3.913 -1.173 0.408; H -2.960 -1.547 -1.034; C -0.523 1.261 3.529; C 0.376 1.833 2.450; C 0.463 3.344 2.502; O -0.109 1.449 1.189; H -0.571 0.175 3.446; H -0.141 1.523 4.517; H -1.535 1.658 3.429; H 1.377 1.397 2.558; H 0.877 3.670 3.458; H -0.529 3.785 2.386; H 1.102 3.720 1.702; C 1.638 -2.701 1.987; C 2.335 -1.601 1.209; C 3.632 -1.172 1.866; O 1.489 -0.483 1.105; H 0.728 -3.010 1.474; H 1.373 -2.342 2.984; H 2.291 -3.570 2.093; H 2.553 -1.976 0.201; H 3.435 -0.802 2.875; H 4.107 -0.372 1.297; H 4.328 -2.010 1.935; C -1.506 3.088 -1.583; C -1.341 1.708 -2.189; C -2.476 1.340 -3.121; O -1.270 0.754 -1.161; H -1.531 3.846 -2.368; H -2.436 3.144 -1.014; H -0.678 3.308 -0.908; H -0.387 1.673 -2.730; H -2.333 0.336 -3.523; H -3.428 1.365 -2.587; H -2.528 2.042 -3.955"}}, {"species": "W(OiPr)5", "name": "pentaisopropoxotungsten", "formula": "C15H35O5W", "spin": "doublet", "⟨S²⟩_in_ωB97M-V": 0.753, "starts_relaxed": {"by the learned potential": 56, "by DFT, until clearly higher": 2}, "in_PBE0-D3(BJ)": {"bonds_to_the_centre": [{"ligand": "OiPr", "count": 1, "distances_Å": {"W–O": 1.851}, "bond_order": 0.97, "relaxed_force_constant_N_per_m": 418, "ligand's_intrinsic_charge_e": -0.3}, {"ligand": "OiPr", "count": 1, "distances_Å": {"W–O": 1.927}, "bond_order": 0.82, "relaxed_force_constant_N_per_m": 344, "ligand's_intrinsic_charge_e": -0.4}, {"ligand": "OiPr", "count": 2, "distances_Å": {"W–O": 1.884}, "bond_order": 0.92, "relaxed_force_constant_N_per_m": 381, "ligand's_intrinsic_charge_e": -0.34}, {"ligand": "OiPr", "count": 1, "distances_Å": {"W–O": 1.94}, "bond_order": 0.79, "relaxed_force_constant_N_per_m": 321, "ligand's_intrinsic_charge_e": -0.41}], "angles_degrees": {"O–W–O": [87, 88, 89, 94, 95, 119, 120, 121, 171]}, "centre's_charge_e": {"intrinsic": 1.81, "Bader": 2.79}, "centre's_intrinsic_spin_population": 0.88, "dipole_moment_D": 1.29, "highest_filled_level_eV": -4.53, "orbital_gap_eV": 3.35, "zero_point_energy_kJ_per_mol": 1290.0, "entropy_at_298_K_J_per_mol_K": 799, "strongest_harmonic_infrared_bands_[cm⁻¹,km/mol]": [[999, 706], [1012, 240], [1137, 306], [1149, 208], [3129, 331]], "atoms_Å": "W 0.000 0.000 0.000; C -1.363 2.863 -2.613; C -0.347 2.579 -1.532; C 1.005 3.196 -1.813; O -0.195 1.166 -1.424; H -1.524 3.938 -2.707; H -2.317 2.391 -2.377; H -1.014 2.478 -3.574; H -0.719 2.939 -0.566; H 1.406 2.822 -2.757; H 1.712 2.955 -1.017; H 0.921 4.282 -1.879; C 2.454 -0.997 -2.732; C 2.180 -1.610 -1.372; C 2.468 -3.097 -1.346; O 0.827 -1.402 -1.032; H 3.502 -1.125 -3.010; H 2.226 0.070 -2.725; H 1.832 -1.473 -3.493; H 2.808 -1.112 -0.621; H 1.840 -3.615 -2.074; H 3.514 -3.297 -1.586; H 2.257 -3.508 -0.357; C 1.408 -0.282 3.434; C 1.814 0.654 2.316; C 3.286 1.003 2.353; O 1.553 0.024 1.065; H 1.602 0.174 4.407; H 0.343 -0.511 3.368; H 1.970 -1.216 3.370; H 1.212 1.565 2.376; H 3.895 0.100 2.278; H 3.534 1.513 3.286; H 3.546 1.661 1.522; C -3.115 1.769 0.831; C -2.105 1.247 1.836; C -2.066 2.090 3.094; O -0.812 1.217 1.273; H -3.118 1.146 -0.065; H -2.877 2.796 0.544; H -4.122 1.758 1.255; H -2.384 0.218 2.095; H -1.785 3.118 2.853; H -3.041 2.105 3.585; H -1.333 1.692 3.798; C -2.372 -3.244 1.117; C -1.615 -2.544 0.009; C -2.368 -2.538 -1.303; O -1.394 -1.199 0.428; H -1.808 -3.208 2.050; H -2.546 -4.290 0.858; H -3.339 -2.763 1.280; H -0.644 -3.025 -0.140; H -3.324 -2.022 -1.190; H -2.564 -3.559 -1.638; H -1.781 -2.033 -2.072"}}, {"species": "OiPr", "name": "isopropoxyl radical", "formula": "C3H7O", "smiles": "CC(C)[O]", "spin": "doublet", "⟨S²⟩_in_ωB97M-V": 0.754}], "run_times": ["search over shapes, conformers and spins, with the learned potential OrbMol-v2, 3 runs (11 to 67 atoms): 14 to 3,289 s each on 4 vCPUs (AMD EPYC, Intel Xeon).", "PBE0-D3(BJ) relaxations and vibrations, in the DFT code (67 atoms): 122 s on one H200.", "single points in four functionals, with PBE0's charges and bond orders, in the DFT code (67 atoms): 56 s on one H200.", "PBE0-D3(BJ) relaxations and vibrations, in the DFT code (56 atoms): 3,797 s on 32 vCPUs (AMD EPYC).", "single points in four functionals, with PBE0's charges and bond orders, in the DFT code (56 atoms): 845 s on 32 vCPUs (AMD EPYC).", "PBE0-D3(BJ) relaxations and vibrations, in the DFT code (11 atoms): 35 s on 4 vCPUs (AMD EPYC).", "single points in four functionals, with PBE0's charges and bond orders, in the DFT code (11 atoms): 49 s on 4 vCPUs (AMD EPYC).", "PBE0 single points without and with spin–orbit coupling, in the DFT code (67 atoms): 60 s on 32 vCPUs (AMD EPYC).", "PBE0 single points without and with spin–orbit coupling, in the DFT code (56 atoms): 617 s on 16 vCPUs (AMD EPYC).", "PBE0 single points without and with spin–orbit coupling, in the DFT code (11 atoms): 33 s on 4 vCPUs (AMD EPYC).", "PBE0-D3(BJ) single points of the two unrelaxed fragments, in the DFT code (56 atoms): 39 s on 32 vCPUs (Intel Xeon)."]}